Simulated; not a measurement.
{"formula": "ZnBeTe2", "space_group": "Pmn2_1", "property": "point defect", "of": {"defect": "Ho on Zn's site"}, "method": {"name": "HSE06 supercell at one k-point, with the atoms held where r²SCAN+rVV10 left them after a search in PBEsol, and corrected for its size, with the 4f electrons of Ho held in the core, as many as Ho³⁺ has", "program": "VASP 6.6.1, with our DFT code for the band gap and the permittivities, and pydefect 0.10.1 for the correction", "known_error": "This sort of defect wasn't checked systematically, but donors' levels deeper than 0.1 eV were 0.3 eV from measured ones on average, and anion vacancies' 0.5 eV; any level at which the 4f shell of Ho gains or loses an electron is missing, and so is any charge that needs one."}, "notes": ["Charges from +1 to −3 were calculated, in a supercell of 48 atoms whose images lie 10.2 Å apart. There, at one mean-value k-point, away from Γ, VASP relaxed 24 defect structures with PBEsol, and then, with r²SCAN+rVV10, the best at each charge that the defect held. A relaxation stops, often at its first step in the second functional, once it is predicted to gain under 4 meV more in the first or 8 meV in the second, and that gain is counted. One that runs out of steps may have up to 50 meV left. The size correction (after Kumagai and Oba) uses a static permittivity of 9.2 to 9.4 by axis.", "This Ho has its usual valence at a charge of +1, so at −1 and −2 the last electrons may be trapped on the host's atoms beside it. Only the nearest neighbours are listed, so longer bonds may be left out.", "The remaining notes are on the crystal's structure and ground state.", "The gap in r²SCAN+rVV10 is typically 20 to 30% too narrow, by our tests.", "With spin–orbit coupling a gap in r²SCAN+rVV10 is usually too narrow, so it needn't be nearer the real one than the gap without."], "caution": "Some of these results are doubtful; see the notes after them.", "structure": {"cell": {"a": 4.134, "b": 8.298, "c": 5.859}, "sites": [["Zn", "2a", 0, 0.1342, 0], ["Be", "2a", 0, 0.6169, 0.0014], ["Te", "2a", 0, 0.3887, 0.2672], ["Te", "2a", 0, 0.8625, 0.229]], "relaxed_in": "r²SCAN+rVV10", "starting_structure": "a calculated one from the Alexandria database"}, "values": {"host_band_gap_eV": 2.63, "stable_charges": [1, -1, -2], "transition_levels": [{"charges": "+1/-1", "above_valence_band_eV": 2.03, "below_conduction_band_eV": 0.6}, {"charges": "-1/-2", "above_valence_band_eV": 2.56, "below_conduction_band_eV": 0.06}]}, "ground_state": {"method": "r²SCAN+rVV10", "program": "our DFT code", "energy_above_hull_meV_per_atom": 13, "magnetic_order": "none"}, "notes_on_the_results": {"notes": ["VASP then ran HSE06 on five of the defect's structures and on the perfect cell, with the atoms held. Those are the states that were stable in r²SCAN or might become so, and the hybrid hasn't tested any other charge. The valence-band top is the perfect cell's highest level, moved by r²SCAN's step from its k-point to the true top, and the gap of 2.6 eV is HSE06's by our DFT code. These values leave out spin–orbit coupling, which narrows the ground state's gap by 0.25 eV.", "As the Fermi level rises through the gap, the defect's charge goes from +1 to −1, then −2. (+1/−1) lies 2.03 eV above the valence-band top and 0.60 eV below the conduction-band bottom. It takes more than one electron at once (negative U), and there the charge 0 lies 0.14 eV higher. (−1/−2) lies 2.56 eV above the valence-band top and 0.06 eV below the conduction-band bottom.", "Counting from the valence-band top, the study from r²SCAN+rVV10's energies, in the same gap, has (+1/−1) at 1.95 eV; (−1/−2) at 2.46 eV.", "At a charge of +1, it has 4 Te at 2.86 to 2.89 Å, where Zn had 4 Te at 2.62 Å. At a charge of −1, it has 1 Zn at 2.76 Å and 4 Te at 2.87 to 2.96 Å, where Zn had 4 Te at 2.62 Å, and one Zn atom has moved 1.7 Å towards the defect's site. At a charge of −2, with one unpaired electron and 66% of the atoms' spin on one Ho, it has 1 Zn at 2.79 Å, 4 Te at 2.89 to 2.96 Å and 1 Be at 3.00 Å, where Zn had 4 Te at 2.62 Å, and lies 0.3 Å off the site, and one Zn atom has moved 1.4 Å towards the defect's site.", "The 4f electrons of Ho are held in the core, so any band edge, level or trapping that they would bring is left out. That near the conduction-band bottom, and at so high a charge, (−1/−2) may not lie in the gap at all, given the error of the correction for the cell's size.", "HSE06 often makes so wide a gap too narrow, by a few tenths of an eV or, in the widest, by over 2 eV, so levels may lie further from one edge or both than is given, and one just inside the true gap may be missed."]}, "run_times": {"this_property": ["Our DFT code, r²SCAN single point, 2 runs (8 atoms): 7 s (48 k-points) and 15 s (210 k-points) on 4 vCPUs (AMD EPYC).", "Our DFT code, r²SCAN single point with band energies, 2 runs (8 atoms, 48 k-points): 13 s (bands at 18 k-points) and 26 s (bands at 87 k-points) on 4 vCPUs (AMD EPYC).", "Our DFT code, HSE06 single point with band energies (8 atoms, 64 k-points, bands at 1 k-point): 46 s on 16 vCPUs (Intel Xeon).", "Our DFT code, r²SCAN single point with band energies (8 atoms, 108 k-points, bands at 4 k-points): 11 s on 4 vCPUs (Intel Xeon).", "Our DFT code, r²SCAN DFPT Γ-point phonons, permittivity and Born charges with their ground state (8 atoms, 80 k-points, 350-point k-mesh for the density and further k-points of its own for the field's response): 74 s on 16 vCPUs (Intel Xeon).", "pydefect, finite-size charge corrections, 35 runs: 1 to 4 s each on 4 vCPUs (AMD EPYC), summing to 90 s.", "Its runs, timed or not, include those on the perfect crystal, and the semilocal search for the defect's structures."]}}